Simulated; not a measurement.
{"material": "amorphous Zr₅₅Ti₂₅Hf₂₀ oxide", "nominal_atomic_percent": {"Hf": 6.67, "O": 66.67, "Ti": 8.33, "Zr": 18.33}, "how_its_cells_were_made": "The learned potential PET-MAD-S 1.6 cooled 6 melts of about 100 atoms (starting temperature 3600 to 4100 K) at 80 to 90 K/ps, with its pressure corrected to DFT's, to 45% of their starting temperature, and then to 300 K in a few ps. VASP, in r²SCAN+rVV10 without spin, then relaxed each glass's atoms and volume at 0 K. Springs kept the hot anions from pairing. So fast a quench leaves more disorder than a real glass has, and the composition may really crystallise or unmix.", "cell": "Number 1 of 6. One cell's values scatter about the glass's.", "atoms_in_the_cell": {"Hf": 7, "O": 66, "Ti": 8, "Zr": 18}, "structure": {"method": "A learned potential's quench, last relaxed in r²SCAN+rVV10 by our DFT code.", "cubic_cell_side_angstrom": 10.616, "positions_angstrom": {"Hf": [[8.91, 3.36, 4.97], [8.44, 8.49, 6.12], [5.45, 0.46, 1.85], [0.02, 9.8, 9.21], [8.11, 0.94, 10.32], [5.38, 8.39, 3.92], [3.44, 3.98, 8.06]], "O": [[9.24, 2.14, 0.85], [1.46, 2.08, 0.47], [10.51, 2.24, 5.69], [7.87, 5.02, 9.68], [10.56, 4.84, 0.8], [6.93, 10.01, 0.88], [1.93, 3.2, 6.84], [3.82, 10.56, 8.15], [6.37, 7.57, 2.39], [1.49, 9.79, 0.16], [1.31, 6.94, 3.16], [10.57, 4.1, 3.73], [2.06, 8.13, 5.9], [8.67, 1.67, 3.93], [8.82, 3.63, 7.05], [9.53, 6.51, 6.29], [8.4, 5.16, 4.3], [1.4, 0.09, 5.57], [7.54, 7.44, 7.72], [6.31, 9.25, 6.08], [1.14, 5.83, 5.47], [5.64, 4.99, 3.57], [4.77, 6.87, 0.02], [3.79, 1.45, 1.17], [9.85, 8.39, 4.62], [4.96, 8.23, 8.34], [2.24, 7.13, 0.5], [1.8, 5.85, 8.19], [3.2, 2.07, 4.34], [1.55, 9.72, 3.12], [10.1, 6.34, 9.19], [7.41, 2.43, 9.14], [4.63, 3.38, 6.51], [4.47, 9.81, 0.21], [6.72, 5.15, 6.96], [4.73, 4.14, 1.04], [6.69, 10.15, 8.93], [4.36, 7.25, 5.34], [2.3, 4.15, 1.92], [6.91, 2.96, 5.28], [9.57, 10.24, 2.54], [10.03, 8.77, 7.56], [7.0, 7.27, 4.9], [6.78, 9.93, 3.42], [1.94, 8.51, 8.41], [8.72, 10.46, 5.68], [0.9, 1.7, 3.36], [5.64, 1.69, 3.51], [5.35, 3.85, 8.95], [3.16, 4.77, 4.47], [8.84, 6.87, 2.53], [2.8, 4.84, 10.07], [6.52, 1.88, 0.83], [3.26, 2.39, 9.37], [6.18, 1.12, 6.78], [4.19, 9.97, 3.14], [7.76, 7.66, 0.1], [9.21, 9.85, 10.57], [7.46, 4.96, 1.54], [9.58, 0.89, 8.72], [0.29, 3.66, 8.97], [1.41, 0.49, 8.28], [10.35, 7.92, 1.07], [3.8, 10.13, 5.62], [4.21, 5.9, 7.77], [3.79, 7.19, 2.99]], "Ti": [[5.55, 10.18, 7.54], [1.31, 8.43, 1.61], [2.77, 0.18, 4.07], [7.11, 5.95, 3.17], [3.1, 3.1, 0.61], [2.69, 6.64, 4.57], [2.45, 9.85, 6.83], [0.84, 5.1, 9.77]], "Zr": [[0.75, 7.19, 7.1], [5.73, 6.9, 6.8], [6.01, 8.55, 10.21], [8.91, 6.07, 0.53], [10.29, 0.17, 4.24], [4.91, 3.36, 4.49], [10.16, 6.4, 4.14], [6.5, 3.74, 0.04], [1.62, 3.31, 4.78], [8.42, 8.89, 1.8], [0.19, 2.87, 1.75], [2.97, 0.43, 10.05], [8.51, 5.6, 7.86], [0.21, 2.15, 7.69], [7.03, 0.77, 4.84], [3.58, 5.85, 1.51], [6.56, 3.1, 7.44], [3.32, 7.08, 9.17]]}}, "density": {"method": "The volume that VASP's r²SCAN+rVV10 gave after the learned potential's quench.", "known_error": "It was 4% from the measured density (root mean square) in 45 oxide glasses and dense films.", "g_per_cm3": 6.01}, "thermal_conductivity": {"method": "Calculated by the harmonic theory of Allen and Feldman, in r²SCAN+rVV10 without spin, by our plane-wave PAW DFT code. That relaxed the cell's atoms again at its volume, to 0.003 eV/Å, and found its force constants by perturbation theory, at 500 eV and Γ. They were interpolated to 4×4×4 wavevectors, with the long-ranged forces of the Born charges. A mode's diffusivity sums its couplings to the others by the heat flux, and we gave that sum's delta function a Gaussian's standard deviation of 1.2 meV, which is four spacings of the lower half of the modes. The modes have Bose–Einstein statistics, and the structure is frozen at every temperature. Anharmonicity, the long free paths of sound waves, any electrons' heat and a film's interfaces are left out.", "known_error": "It usually reads low, and it failed its check on films. For about 55 bulk oxide glasses at room temperature, it gave a median 0.8 of the measured value, and 0.65 to 1.1 for eight in ten. About a quarter of those were measured as diffusivities, which we multiplied by our own heat capacities. For 19 oxide and nitride films the median was 0.8 too, but that range was 0.5 to 1.6, and it predicted the changes between one laboratory's films no better than assuming none. In–Zn and In–Ga–Zn oxides read 0.45 to 0.75, and no oxide of Hf or Zr could be checked. Other temperatures are nearly unchecked, and the cold values can be much lower still, as Si₃N₄'s was at 100 K.", "at_300_k_w_per_m_k": 1.05, "along_x_y_and_z_at_300_k_w_per_m_k": [1.09, 1.05, 1.02], "by_temperature_w_per_m_k": {"100 K": 0.497, "150 K": 0.712, "200 K": 0.868, "250 K": 0.978, "300 K": 1.05, "400 K": 1.15, "500 K": 1.2, "600 K": 1.23}}, "dielectric_response": {"method": "Perturbation theory in r²SCAN+rVV10 by our DFT code, on a shifted 2×2×2 mesh, with the ions' part from the harmonic modes at Γ. One soft mode can dominate that part in a cell.", "known_error": "These weren't themselves checked against measurements. In 356 oxide cells both constants were a median 2% above those of a method in VASP, whose static constant erred by about 25% against measured oxides. That one was 1.6 to 1.8 times too high for five of nine films with much La or Zr, and only 0.4 to 0.6 of the four highest measured constants, those of Nb₂O₅, SrTa₂O₆, LaLuO₃ and a bismuth borate.", "electronic_dielectric_constant": 4.88, "static_dielectric_constant": 24.1, "mean_born_charges_e": {"Hf": 5.19, "O": -2.57, "Ti": 4.9, "Zr": 5.23}}, "run_times": ["r²SCAN+rVV10 relaxation, perturbation theory with a field and Allen–Feldman sums in our DFT code (99 atoms): 780 s on 16 vCPUs (AMD EPYC)."]}